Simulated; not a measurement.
{"formula": "NaGaO2", "space_group": "Pna2_1", "property": "point defect", "of": {"defect": "Si on Ga's site"}, "method": {"name": "r²SCAN supercell at one k-point, searched from several starting structures in PBEsol, corrected for its size, and set against HSE06's band edges", "program": "VASP 6.6.1, with our DFT code for the band edges and the permittivity, and pydefect 0.10.1 for the correction"}, "notes": ["Charges from +1 to −1 were calculated, in a supercell of 64 atoms whose images lie 10.5 Å apart. There, at one mean-value k-point, away from Γ, VASP relaxed eleven defect structures with PBEsol, and then, with r²SCAN, the best at each charge that the defect held. A relaxation stops, often at its first step in the second functional, once it is predicted to gain under 4 meV more in the first or 8 meV in the second, and that gain is counted. One that runs out of steps may have up to 50 meV left. The size correction (after Kumagai and Oba) uses a static permittivity of 5.3 to 6.8 by axis.", "The remaining notes are on the crystal's structure and ground state.", "The gap in r²SCAN is typically 20 to 30% too narrow, by our tests."], "caution": "Some of these results are doubtful; see the notes after them.", "structure": {"cell": {"a": 5.516, "b": 7.189, "c": 5.284}, "sites": [["Na", "4a", 0.0673, 0.1225, 0], ["Ga", "4a", 0.0639, 0.6262, 0.0159], ["O", "4a", 0.0398, 0.5888, 0.3617], ["O", "4a", 0.1124, 0.1632, 0.4353]], "relaxed_in": "r²SCAN", "starting_structure": "a measured one from the Crystallography Open Database"}, "values": {"host_band_gap_eV": 4.66, "stable_charges": [1, 0], "transition_levels": [{"charges": "+1/0", "above_valence_band_eV": 4.53, "below_conduction_band_eV": 0.13, "kind": "shallow donor"}], "formation_energy_with_fermi_level_at_valence_band_top_eV": {"+1": -3.53, "0": 1.0}, "formation_energy_with_fermi_level_in_mid_gap_eV": -1.2, "growth_for_these_energies": {"favours_the_defect": "most", "chemical_potentials_from_elements_at_0_K_eV": {"Si": -2.39, "Ga": 0.0}, "in_equilibrium_with": ["solid GaO from our own calculations", "solid Na₂SiO₃ from the Materials Project"]}}, "ground_state": {"method": "r²SCAN", "program": "our DFT code", "energy_above_hull_meV_per_atom": 0, "magnetic_order": "none"}, "notes_on_the_results": {"notes": ["Aligned by the mean electrostatic potential, HSE06's valence-band top lies 0.76 eV below r²SCAN's, and its conduction-band bottom 0.34 eV above r²SCAN's, whose gap is 3.56 eV with the supercell's settings. Unless it is said below, a deep level stays put while those edges move, so its depth changes by that edge's shift.", "The level (+1/0) is shallow: no deeper state of its electron was found by a search that began in PBEsol, and a hydrogen-like model with a calculated band mass of 0.37 free-electron masses binds it by roughly 0.13 eV.", "At a charge of +1, it has 4 O at 1.64 Å, where Ga had 4 O at 1.85 Å.", "At a charge of −1 the extra electrons spread widely from each of the search's usual starting structures that settled in PBEsol, whose conduction band lies too low. So four distorted starting structures were relaxed again at a k-point where that band lies 0.85 eV higher. The lowest structure that kept those electrons localised was relaxed in r²SCAN at the usual k-point, and kept them there too.", "With the Fermi level at the valence-band top, the formation energy is 8.07 eV at a charge of −1. By these runs that charge is never stable, and in a larger cell the defect may not keep it.", "O₂ is taken as no richer than at 1000 K and 1 bar, and all else is at 0 K. With the Fermi level less than 3.53 eV above the valence-band top its energy is below zero, so it would form until it had pushed the Fermi level back.", "Only the nearest neighbours are listed, so longer bonds may be left out. HSE06 often makes so wide a gap too narrow, by a few tenths of an eV or, in the widest, by over 2 eV, so levels may lie further from one edge or both than is given, and one just inside the true gap may be missed. The edges' error also passes into the formation energies of charged states, and of those with a shallow or localised carrier."], "on_the_method": {"known_error": "Twenty donors' levels were 0.15 eV from measured ones on average, but the seven deeper than 0.1 eV were 0.4 off and the worst 1.4; formation energies were 0.5 eV off for Schottky and Frenkel pairs, nearly all in halides, and a like calculation of neutral oxygen vacancies was 0.8 eV off."}}, "run_times": {"this_property": ["Our DFT code, r²SCAN single point (16 atoms, 48 k-points): 7 s on 4 vCPUs (AMD EPYC).", "Our DFT code, HSE06 single point with band energies (16 atoms, 36 k-points, bands at 1 k-point): 28 s on 16 vCPUs (Intel Xeon).", "Our DFT code, r²SCAN single point with band energies (16 atoms, 96 k-points, bands at 4 k-points): 17 s on 4 vCPUs (Intel Xeon 6975P-C).", "Our DFT code, r²SCAN DFPT Γ-point phonons, permittivity and Born charges with their ground state (16 atoms, 48 k-points, further k-points of its own for the field's response): 1.7 min on 4 vCPUs (Intel Xeon 6975P-C).", "pydefect, finite-size charge corrections, 11 runs: 2 s each on 4 vCPUs (Intel Xeon), summing to 22 s.", "Its runs, timed or not, include those on the perfect crystal, and any on an element, but not those behind its hull of competing phases."]}}